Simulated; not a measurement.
{"series": "Ru(EtCp)(dmpd)* + O* → Ru(CH3C(CH2)CHC(CH2)CH2)(EtCp)* + OH* (dmpd is 2,4-dimethylpentadienyl, C7H11) (EtCp is ethylcyclopentadienyl, C7H9) on Ru(10-15)", "what_changes": "the layer that covers the face", "about": "These values are gathered from the members' own records, and the series may have further members that aren't given here. A pair of members is compared in the methods that have both. The methods disagree on it if two put it in opposite orders, each by more than any stated margin, and it's otherwise too close to tell if one is within that margin. Signs are counted likewise. A percentage is null where the mean size is within the margin. Agreement between methods doesn't show that they're right.", "quantities": [{"quantity": "the top above the reactants, in eV", "methods_and_checks": ["Plane-wave PAW DFT. rev-vdW-DF2 made the structures and vibrations, from starts that learned potentials proposed, and r²SCAN+rVV10, optB88-vdW and RPBE are single points on those structures. optB88-vdW is close kin to rev-vdW-DF2, so their agreement shows little. RPBE has no dispersion, so it binds large fragments too weakly, to the slab and to each other. A star marks what is adsorbed. Energies are electronic, with no zero-point energy unless they say so. PET-MAD ran with D3 dispersion. A covered cell keeps its whole layer, and no barrier to getting through that is counted. Against 15 barriers of small molecules on Ru, Rh, Ir and NiAl, derived from measurements (three are those of functionals that match molecular beams, one of them RPBE), the mean absolute error was 0.41 eV (46% of the mean size) in rev-vdW-DF2, 0.50 (55%) in r²SCAN+rVV10, 0.35 (39%) in optB88-vdW and 0.16 (18%) in RPBE. On average rev-vdW-DF2 put the 7 from the gas 0.56 eV (77%) too low, the 5 splittings on the surface 0.29 eV (31%) too low and the 3 recombinations 0.28 eV (22%) too high. In rev-vdW-DF2, 29 differences between them of over 0.2 eV (0.87 on average) were 58% off, and 86% had the right sign. So rev-vdW-DF2 missed our pass mark (0.2 eV and 25%, with differences under 50% off and 85% right in sign). RPBE met it. Trends between faces are barely tested. No measured case had a halogen, a precursor or a large ligand, or was on Mo or a silicide. That check is of clean faces. Among spectators only two values were checked, water's binding among O on Ru and CO's barrier to burning among O on Rh (with 0.44 of a layer, against the measured 0.5), and the mean absolute error was 0.18 eV (20% of the mean size) in rev-vdW-DF2, 0.33 (37%) in r²SCAN+rVV10, 0.18 (21%) in optB88-vdW and 0.27 (30%) in RPBE. These are too few for a pass."], "members": [{"member": "none", "r²SCAN+rVV10": 1.79, "optB88-vdW": 2.04, "RPBE": 2.84}, {"member": "O*, 10 in the cell, or 5.9 a nm²", "note": "Its own record lists doubts. ", "rev-vdW-DF2": 1.34, "r²SCAN+rVV10": 1.26, "optB88-vdW": 1.39, "RPBE": 1.56}]}]}